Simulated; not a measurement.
{"formula": "Rb4Cu2SbP", "space_group": "Amm2", "property": "effective masses", "method": {"name": "r²SCAN+rVV10 without spin–orbit coupling or phonons, as the bare bands' conductivity masses, averaged over each edge's carriers at 300 K", "program": "The DFT code and BoltzTraP2 26.3.1", "known_error": "In our tests against HSE06 with spin–orbit coupling, r²SCAN's mean masses were 8% off for the electrons of 12 semiconductors and 13% off for the holes of nine, which were mostly too light."}, "notes": ["A carrier's mass is the harmonic mean over directions.", "The distance to the next band is the least at one k-point, among the states within 0.1 eV of the edge.", "Spin–orbit coupling on its heavy atoms can change the masses markedly.", "The remaining notes are on the crystal's structure and ground state.", "The gap in r²SCAN+rVV10 is typically 20 to 30% too narrow, by our tests."], "values": {"electron_mass_mₑ": 0.44, "electron_masses_by_direction_mₑ": {"along a": 0.31, "along c": 0.51, "along b": 0.6}, "electron_density_of_states_mass_mₑ": 0.43, "effective_density_of_conduction_states_at_300_K_per_cm3": 7.1e+18, "conduction_bottom_at": "Γ", "distance_to_the_next_conduction_band_eV": 0.3, "hole_mass_mₑ": 1.9, "hole_masses_by_direction_mₑ": {"along a": 1.5, "along c": 1.5, "along b": 4.3}, "hole_density_of_states_mass_mₑ": 3.7, "effective_density_of_valence_states_at_300_K_per_cm3": 1.8e+20, "valence_top_at": "Γ", "distance_to_the_next_valence_band_eV": 0.15}, "structure": {"cell": {"a": 6.336, "b": 10.671, "c": 7.551}, "sites": [["Rb", "4d", 0, 0.1591, 0], ["Rb", "4e", 0.5, 0.1724, 0.3151], ["Cu", "4c", 0.2926, 0, 0.6855], ["Sb", "2a", 0, 0, 0.4594], ["P", "2b", 0.5, 0, 0.9186]], "relaxed_in": "r²SCAN+rVV10", "starting_structure": "a calculated one from the Open Quantum Materials Database"}, "ground_state": {"method": "r²SCAN+rVV10", "program": "dft", "energy_above_hull_meV_per_atom": 26, "magnetic_order": "none"}, "run_times": {"this_property": ["r²SCAN+rVV10 single point with band energies (8 atoms, 36 k-points, bands at 45 k-points): 20 s on 4 vCPUs (Intel Xeon).", "r²SCAN+rVV10 single point with band energies, 5 runs (8 atoms, 36 k-points): from 17 s (bands at 256 k-points) to 30 s (bands at 248 k-points) on 16 vCPUs, summing to 1.8 min.", "BoltzTraP2, band interpolation and Boltzmann transport (8 atoms, 5 bands, 653 irreducible k-points): 14 s on 4 vCPUs (AMD EPYC).", "Together these used 31 vCPU-minutes."]}}